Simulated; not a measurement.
{"formula": "Au6InSn", "space_group": "I4/mmm", "property": "Bader charges", "method": {"name": "r²SCAN, with Bader's analysis of the density", "program": "our DFT code", "known_error": "In our tests on over 100 crystals, our DFT code's and VASP's mean charges of an element differed by 0.01 e in the median, and by about 0.3 e at most, in perchlorates, where our DFT code's match a calculation with all the electrons."}, "notes": ["Sites are numbered by element in the order of the structure's list, and are given only where an element's atoms differ by 0.05 e or more.", "A Bader charge is not an oxidation state: in a salt it's usually smaller, and in an alloy it also counts how the atoms share the space.", "Our own script averages the atoms' charges, and gives any maximum of the density on a bond between two like atoms of a non-metal or metalloid to those atoms.", "Electrons between the atoms, as in an electride, count as an atom's unless the density has a maximum there.", "The values leave out spin–orbit coupling."], "values": {"mean_charges_e": {"Au": -0.29, "In": 0.89, "Sn": 0.85}, "charges_of_unlike_sites_e": {"Au1": -0.19, "Au2": -0.34}, "mean_basin_volumes_Å3": {"Au": 20.0, "In": 16.1, "Sn": 17.5}}, "structure": {"cell": {"a": 5.219, "c": 11.281}, "sites": [["Au", "4e", 0, 0, 0.2478], ["Au", "8g", 0, 0.5, 0.1267], ["In", "2a", 0, 0, 0], ["Sn", "2b", 0, 0, 0.5]], "relaxed_in": "r²SCAN", "starting_structure": "a calculated one from the Alexandria database"}, "ground_state": {"method": "r²SCAN", "program": "our DFT code", "energy_above_hull_meV_per_atom": 37, "magnetic_order": "none"}, "run_times": {"this_property": ["Our DFT code, r²SCAN single point with Bader charges (8 atoms, 600 k-points): 19 s on 4 vCPUs (AMD EPYC)."]}}